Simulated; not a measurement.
{"formula": "Cu2GeTeS2", "space_group": "Imm2", "property": "surface energy and band edges", "of": {"face": "(1 1 0)", "termination": "half a plane of Te, with Cu at 0.69 Å beneath it as cut"}, "method": {"name": "r²SCAN on a slab, with HSE06 for the band edges that are marked so", "program": "dft", "known_error": "In our tests on ten faces, ionisation energies were on average 0.4 eV off in HSE06 and 0.8 in r²SCAN, and up to 1.1 and 1.7 too low (MgO), and seven faces' affinities 0.3 and 0.4 eV off on average, and up to 0.9 and 1.2; the surface energy is untested."}, "notes": ["The band edges given are the crystal's own.", "The surface stress is rough: in our test on one face of a metal, it went from 0.8 to 1.9 N/m with the mesh and the thickness.", "The cut leaves half of one plane on each side, and a face that ends in a whole plane can have very different values.", "The cut breaks 5.9 Cu–S (2.30 Å), 3.0 Cu–Te (2.61 Å) and 3.0 Ge–Te (2.62 Å) bonds per nm², for the two new faces together.", "The slab is bare and stoichiometric. A learned potential (PET-OMat) chose its cut and starting positions, from which r²SCAN relaxed it, with its middle held. A reconstruction may have been missed.", "The values leave out spin–orbit coupling.", "The remaining notes are on the crystal's structure and ground state.", "r²SCAN puts Cu's and Ag's filled d levels too high, so such a compound's gap is typically 0.6 to 1.1 eV too narrow, and can close."], "caution": "Some of these results are doubtful; see the notes after them.", "structure": {"cell": {"a": 3.933, "b": 11.466, "c": 5.55}, "sites": [["Cu", "4d", 0, 0.3153, 0], ["Ge", "2a", 0, 0, 0.0869], ["Te", "2b", 0, 0.5, 0.2739], ["S", "4d", 0, 0.1706, 0.2858]], "relaxed_in": "r²SCAN", "starting_structure": "a calculated one, made by putting other elements into a structure from the Materials Project or the Crystallography Open Database and relaxing it with the learned potential PET-OMat", "slab": {"atoms": 72, "thickness_A": 22.3, "surface_cell": {"a": 5.55, "b": 12.12, "gamma": 90.0}}}, "values": {"surface_energy_J_per_m2": 0.51, "ionisation_energy_eV": 5.32, "electron_affinity_eV": 4.98, "ionisation_energy_hse06_eV": 5.68, "electron_affinity_hse06_eV": 4.68, "work_function_eV": 5.46, "gap_at_face_eV": 0.0, "tensile_surface_stress_averaged_over_directions_N_per_m": 0.4, "outer_atoms_move_out_from_slab_middle_A": {"Te": 0.24}}, "ground_state": {"method": "r²SCAN", "program": "dft", "energy_above_hull_meV_per_atom": 25, "magnetic_order": "none"}, "notes_on_the_results": {"notes": ["Relaxing moves Cu atoms by up to 1.2 Å, so the values are of a face that has rearranged, and may no longer end as it was cut.", "The face has states of its own at the Fermi level. Moments or a larger reconstruction could open a gap and lower the energy.", "In the slab's middle the Fermi level lies 0.1 eV under the crystal's gap. In a thick crystal, charge would pass between the face and the inside and bend the bands, so the ionisation energy and the affinity may be too low by about as much.", "HSE06 was run on a mesh that is coarse for a slab with no gap, so its band edges are less sure.", "Another cut of this face, which the learned potential puts about as low or lower, wasn't calculated to the end or failed a check."]}, "run_times": {"this_property": ["The learned potential PET-OMat, first guess at the structure, which DFT may not use (6 atoms): 9 s on 4 vCPUs (Intel Xeon).", "The learned potential PET-OMat, screening and relaxations of candidate slabs, 5 runs (at most 128 atoms): from 43 s (1 face) to 3.1 min (14 faces) on 16 vCPUs, summing to 6.7 min.", "r²SCAN single point, 14 runs: from 32 s (24 atoms, 48 k-points, cell with vacuum) to 6.5 min (72 atoms, 50 k-points, cell with vacuum) on 16 vCPUs, summing to 24 min.", "r²SCAN single point, 8 runs: from 10 s (6 atoms, 275 k-points) to 87 s (18 atoms, 48 k-points, cell with vacuum) on 4 vCPUs, summing to 5.1 min.", "r²SCAN relaxation in a fixed cell, 5 runs (cell with vacuum): from 20 s (18 atoms, 24 k-points, 4 steps) to 5.2 min (72 atoms, 21 k-points, 5 steps) on 16 vCPUs (Intel Xeon), summing to 10 min.", "r²SCAN single point with band energies (24 atoms, 48 k-points, bands at 33 k-points, cell with vacuum): 34 s on 16 vCPUs (Intel Xeon).", "r²SCAN single point with band energies, 2 runs (6 atoms, bands at 1 k-point): 14 s (135 k-points) and 20 s (144 k-points) on 4 vCPUs.", "HSE06 single point with band energies (6 atoms, 135 k-points, bands at 5 k-points): 26 s on 16 vCPUs (Intel Xeon).", "HSE06 single point, 2 runs (cell with vacuum): 41 s (18 atoms, 15 k-points) and 9.1 min (48 atoms, 8 k-points) on 16 vCPUs (Intel Xeon).", "Together these used 14 vCPU-hours.", "These runs were for 6 cuts of its faces together."]}}